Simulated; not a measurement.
{"formula": "Ba7Mn8V2O10F23", "space_group": "Cmmm", "property": "Bader charges", "method": {"name": "r²SCAN+U (U = 1.7 eV on Mn and 1 eV on V), with Bader's analysis of the density", "program": "our DFT code", "known_error": "In our tests on over 100 crystals, our DFT code's and VASP's mean charges of an element differed by 0.01 e in the median, and by about 0.3 e at most, in perchlorates, where our DFT code's match a calculation with all the electrons."}, "notes": ["Sites are numbered by element in the order of the structure's list, and are given only where an element's atoms differ by 0.05 e or more.", "A Bader charge is not an oxidation state: in a salt it's usually smaller, and in an alloy it also counts how the atoms share the space.", "Our own script averages the atoms' charges, and gives any maximum of the density on a bond between two like atoms of a non-metal or metalloid to those atoms.", "Electrons between the atoms, as in an electride, count as an atom's unless the density has a maximum there.", "The remaining notes are on the crystal's structure and ground state.", "r²SCAN+U can choose the wrong magnetic order, or give one to a crystal that really has none."], "caution": "The crystal's structure or ground state is in some doubt; see the notes after the results.", "values": {"mean_charges_e": {"Ba": 1.73, "Mn": 1.74, "V": 2.26, "O": -1.13, "F": -0.83}, "charges_of_unlike_sites_e": {"Mn1": 1.65, "Mn2": 1.78, "Mn3": 1.63, "Mn4": 1.89, "F1": -0.82, "F2": -0.78, "F3": -0.84, "F4": -0.84, "F5": -0.85, "F6": -0.83}, "mean_basin_volumes_Å3": {"Ba": 23.1, "Mn": 9.1, "V": 7.5, "O": 15.2, "F": 14.2}}, "structure": {"cell": {"a": 10.652, "b": 22.743, "c": 6.019}, "sites": [["Ba", "2a", 0, 0, 0], ["Ba", "4j", 0, 0.1286, 0.5], ["Ba", "8p", 0.202, 0.3696, 0], ["Mn", "4f", 0.25, 0.25, 0.5], ["Mn", "4h", 0.2003, 0, 0.5], ["Mn", "4i", 0, 0.2162, 0], ["Mn", "4l", 0, 0.5, 0.2635], ["V", "4j", 0, 0.368, 0.5], ["O", "4h", 0.3788, 0, 0.5], ["O", "8n", 0, 0.4122, 0.2609], ["O", "8q", 0.1325, 0.3268, 0.5], ["F", "2d", 0, 0, 0.5], ["F", "4g", 0.379, 0, 0], ["F", "4i", 0, 0.1255, 0], ["F", "4i", 0, 0.304, 0], ["F", "16r", 0.1433, 0.2052, 0.2504], ["F", "16r", 0.1672, 0.0632, 0.2642]], "relaxed_in": "r²SCAN+U (U = 1.7 eV on Mn and 1 eV on V)", "starting_structure": "a calculated one from the Open Quantum Materials Database"}, "ground_state": {"method": "r²SCAN+U", "program": "our DFT code", "energy_above_hull_meV_per_atom": 0, "magnetic_order": "ferrimagnetic", "kind_of_order_is_decided_in_this_method": false}, "notes_on_the_results": {"notes": ["The remaining notes are on the crystal's structure and ground state.", "The magnetic order is undecided, since the lowest states are too close to rank with confidence.", "The ground state's Fermi level lies about 0.2 eV above a gap of about 0.4 eV, with 1 electron between them for every 50 atoms, and about 0.8 eV below a gap of about 1.2 eV, with 3 holes between them for every 50 atoms.", "The crystal comes out as a metal with its U, which suits insulators: a U favours moments, and an order of charges or orbitals that would open a gap can be missed."]}, "run_times": {"this_property": ["Our DFT code, r²SCAN+U single point with Bader charges (50 atoms, 120 k-points, spin-polarised): 4.2 min on 16 vCPUs (AMD EPYC)."]}}